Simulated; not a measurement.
{"fragment": "Ni(CO)4", "formula": "NiC4O4", "covered_by": "H*, 8 in the cell, or 7.6 a nm²", "face": "δ-Ni₂Si(100)", "about": "Part of a network of reactions for the thermal atomic layer deposition of Ni2Si on itself. The slab was cut from the crystal at rev-vdW-DF2's lattice (a = 5.016, b = 3.715, c = 7.040 Å), and is 6.9 Å thick, with its lowest 44% of atoms held and Ni outermost. In rev-vdW-DF2 it had the lowest surface energy, by only 1 to 3%, of 57 endings of 9 low-index faces that aren't polar, each in its smallest cell, at chemical potentials midway between those of the film's equilibria with its two neighbouring solids. In rev-vdW-DF2's tests of this slab with Cl, CO and an adatom, a finer k-mesh than the energies' moved an energy of adsorption by up to 0.007 eV (0.5%), a wider cell (where the site was the same) by 0.009 eV (0.7%), and more held layers by 0.07 eV (5.0%), where the percentages are of those energies' mean size. The film is taken to be this form of the crystal, though it may grow in another, or be amorphous.", "method": "Plane-wave PAW DFT in our DFT code. rev-vdW-DF2 made the structures and vibrations, from starts that learned potentials proposed, and r²SCAN+rVV10, optB88-vdW and RPBE are single points on those structures. optB88-vdW is close kin to rev-vdW-DF2, so their agreement shows little. RPBE has no dispersion, so it binds large fragments too weakly, to the slab and to each other. A star marks what is adsorbed. Energies are electronic, with no zero-point energy unless they say so. PET-MAD ran with D3 dispersion. The slab is Ni48Si24, with its lowest 32 atoms held, in a cell of 1.05 nm² by 27.5 Å, with a dipole correction. Its k-mesh is 2×2 shifted for structures and 3×3 for energies, which are extrapolated from a Gaussian smearing of 0.2 eV. Each energy had a search for lower electronic states. rev-vdW-DF2's also tested for a magnet, and the other methods have spin only where it found one. In a bond or a structure the slab's atoms are marked (s) and the layer's (l), and z is from the slab's highest atom under the layer alone. Atoms count as bonded within 1.22 times the sum of their covalent radii plus 0.1 Å, and hollows of different stacking aren't told apart. Wavenumbers are with the slab held still, so by the reduced mass the stretch of a bond to one of its atoms is too low, by up to about half where that atom is much the lighter. The layer is held still too, so the stretch of a heavy atom's bond to one of its light atoms can be several times too low. The layer's copies are spectators, and whatever the equation names is added to them. Every structure has that same count, which stay whole on the slab but are arranged anew, and its energy is taken against the layer alone, as its own search arranged it, which needn't be the lowest way. What is added can squeeze the spectators into the rest of a small cell, which can cost more than on a wide face at this coverage. Only a metal atom that is added, bare or in a complex, may bond to spectators, and not if one of its ligands is their like. Any other bond to one counts as another species, and so as another step. Whether such a layer would form, or last at a process's temperature, isn't tested here.", "the_layer_alone_in_rev-vdW-DF2": {"copies_by_their_bonds": {"H to 2 Ni": 4, "H to 1 Ni and 1 Si": 4}}, "known_errors": ["Against 9 binding energies of H, O and small molecules on Ru, Rh and Ir, derived from measurements, the mean absolute error was 0.33 eV (29% of the mean size) in rev-vdW-DF2, 0.49 (43%) in r²SCAN+rVV10, 0.33 (29%) in optB88-vdW and 0.29 (25%) in RPBE. In rev-vdW-DF2, all of them were too strong. RPBE's error is mostly that of NH₃ and two alkanes, which it binds too weakly or not at all. In rev-vdW-DF2, 7 differences between them of over 0.2 eV (0.61 on average) were 25% off, and 100% had the right sign. So rev-vdW-DF2 missed our pass mark (0.2 eV and 25%, with differences under 50% off and 85% right in sign). Trends between faces are barely tested. No measured case had a halogen, a precursor or a large ligand, or was on Mo or a compound.", "In all 26 whole reactions that were checked against tabulated enthalpies (of metal halides, carbonyls and RuO₄), all four methods put the way from the gaseous precursor to the film too far uphill, by a mean 1.6 to 1.9 eV a molecule (47% to 57% of the mean size). Their spread doesn't show this error, and how it's shared among the steps is unknown.", "That check is of clean faces. Among spectators only two values were checked, water's binding among O on Ru and CO's barrier to burning among O on Rh (with 0.44 of a layer, against the measured 0.5), and the mean absolute error was 0.18 eV (20% of the mean size) in rev-vdW-DF2, 0.33 (37%) in r²SCAN+rVV10, 0.18 (21%) in optB88-vdW and 0.27 (30%) in RPBE. These are too few for a pass.", "A lower arrangement may exist. A fragment that is no step's reactant has seldom had such a start.", "Of 161 random states and tops on covered faces, a search twice as long from another seed found one lower by over 0.1 eV for 29 (18%), by 1.12 eV at most, and only a higher one for 25. It found one for 1 of the 2 that had none.", "In 14 random cases with no spin in the narrower cells, VASP's r²SCAN+rVV10 gave the saddles' heights over their two ends within 0.008 eV of this program's on average (1.0% of their mean size), and 0.04 eV at worst."], "search": "The learned potential PET-MAD relaxed 56 starts, and then 32 changes to the lowest. The starts brought the free molecule down onto the layer or into a hole in it, or took its poses from the clean face, so a lower form may lie behind a barrier. Some were set aside, as it broke up (20 starts). Another learned potential relaxed the lowest again. DFT relaxed 6 of the proposed structures.", "reaction": "Ni(CO)4(g) → Ni(CO)4*", "its_energy_eV": {"covered": {"rev-vdW-DF2": -1.84, "r²SCAN+rVV10": -2.04, "optB88-vdW": -1.95, "RPBE": -0.7, "range": "1.34 eV, 82% of their mean size (0.20 eV without RPBE)", "signs": "agree"}, "clean": {"rev-vdW-DF2": -2.02, "r²SCAN+rVV10": -2.21, "optB88-vdW": -2.09, "RPBE": -0.99}}, "rise_from_the_clean_face_eV": {"rev-vdW-DF2": 0.19, "r²SCAN+rVV10": 0.17, "optB88-vdW": 0.14, "RPBE": 0.29, "range": "0.15 eV, 76% of their mean size (0.05 eV without RPBE)", "signs": "agree"}, "entrance": "PET-MAD pressed the molecule through the layer onto the slab and lifted it off in several ways, and DFT relaxed only the highest point of the lowest one or two, with the height of its centre held and springs that keep its bonds from stretching far, which can raise it. A point whose layer then moved by over 0.8 Å is passed over, so the easiest way in may be lower. It lay 3.9 Å from the slab, and at -0.30 eV against the free molecule in rev-vdW-DF2. So no clear barrier over the gas was seen, but the potential may hide one further in.", "in_rev-vdW-DF2": {"bonded": "Ni to 2 Ni; C to 1 Ni (×2)", "bonded_on_the_clean_face": "Ni to 2 Ni; C to 1 Ni (×2)", "bonds_to_the_slab_Å": {"Ni1–Ni(s)": [2.5, 2.56], "C2–Ni(s)": [1.84], "C4–Ni(s)": [1.9]}, "own_bonds_Å": {"Ni1–C2": 2.01, "C2–O3": 1.17, "Ni1–C4": 1.94, "C4–O5": 1.17, "Ni1–C6": 1.81, "C6–O7": 1.15, "Ni1–C8": 1.81, "C8–O9": 1.15}, "bader_charge_e": -0.33, "bader_charges_e": {"Ni1": 0.51, "C2": 0.8, "O3": -1.09, "C4": 0.79, "O5": -1.09, "C6": 0.96, "O7": -1.1, "C8": 0.98, "O9": -1.1}, "work_function_eV": {"the_layer_alone": 5.42, "with_it": 5.47}, "wavenumbers_cm-1": "32 35 47 61 62 71 85 106 145 207 238 292 316 343 364 371 412 422 425 435 456 465 490 1845 1874 2024 2060", "to_the_nearest_spectators_Å": ["O5–H(l) 2.53", "O3–H(l) 2.77", "O5–H(l) 2.97"], "structure_Å": "Ni1 0.00 0.00 2.16; C2 -1.58 -1.21 1.87; O3 -2.34 -1.68 2.63; C4 1.65 0.86 1.62; O5 2.64 1.11 2.19; C6 -0.85 1.35 3.01; O7 -1.33 2.20 3.61; C8 0.85 -1.20 3.21; O9 1.37 -1.93 3.92; Ni(s) 0.85 0.87 -0.10; Ni(s) -1.05 -1.01 0.12; H(l) 2.92 3.26 0.89; H(l) -3.30 -3.40 0.67; H(l) 4.29 -0.83 0.68"}, "doubts": ["Some of these results are doubtful; see the notes after them."], "notes_on_the_results": {"doubts": ["In rev-vdW-DF2 1 of 6 starts of Ni(CO)4* didn't stay as they were. The lowest of those became Ni(CO)2* + 2 CO*, 1.05 eV below the given state, which may be short-lived.", "On PET-MAD 20 of 56 starts of Ni(CO)4* broke up, so it may split where it reaches the slab, as most of those starts put it in a ready hole in the layer. Its state is only the lowest that stayed whole.", "In rev-vdW-DF2 2 of 5 starts of Ni(CO)4* on the clean face didn't stay as they were. The lowest of those became Ni(CO)3* + CO*, 1.31 eV below the given state, which may be short-lived.", "On PET-MAD 45 of 112 starts of Ni(CO)4* on the clean face broke up, so it may split as it lands. Its state is only the lowest that stayed whole."]}, "run_times": ["a search for a fragment's layers with the learned potential PET-MAD (97 atoms): 1,831 s on 16 vCPUs (AMD EPYC).", "anneals by molecular dynamics, and relaxations with a learned potential, and not DFT (80 atoms): 147 s on one shared H100.", "relaxations with a learned potential, and not DFT, 2 runs (80 to 89 atoms): 1 to 2 s each on one shared H100.", "rev-vdW-DF2 relaxation of a slab in our DFT code, 11 runs (80 to 89 atoms): 53 to 663 s each on 16 vCPUs (AMD EPYC, Intel Xeon).", "rev-vdW-DF2 single point on a slab in our DFT code, with a search for lower electronic states, 5 runs (80 to 89 atoms): 36 to 465 s each on 16 vCPUs (AMD EPYC, Intel Xeon).", "a search for a fragment's poses with the learned potential PET-MAD (81 atoms): 2,002 s on 16 vCPUs (AMD EPYC).", "a search for a fragment's poses among spectators with the learned potential PET-MAD (89 atoms): 782 s on 16 vCPUs (AMD EPYC).", "r²SCAN+rVV10 single point on a slab in our DFT code, with a search for lower electronic states, 3 runs (80 to 89 atoms): 209 to 272 s each on 16 vCPUs (Intel Xeon).", "optB88-vdW single point on a slab in our DFT code, with a search for lower electronic states, 3 runs (80 to 89 atoms): 55 to 82 s each on 16 vCPUs (AMD EPYC, Intel Xeon).", "RPBE single point on a slab in our DFT code, with a search for lower electronic states, 3 runs (80 to 89 atoms): 36 to 46 s each on 16 vCPUs (AMD EPYC, Intel Xeon).", "rev-vdW-DF2 force constants of an adsorbate by finite differences in our DFT code, 2 runs (89 atoms): 835 to 945 s each on 16 vCPUs (Intel Xeon).", "rev-vdW-DF2 relaxation with a molecule's height held in our DFT code, with the learned potential PET-MAD choosing the steps, 2 runs (89 atoms): 118 to 146 s each on 16 vCPUs (AMD EPYC)."]}